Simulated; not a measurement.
{"formula": "Ni2P2O7", "space_group": "P2_1/c", "property": "magnetic ground state among collinear orders", "method": {"name": "r²SCAN+U (U = 2.4 eV on Ni)", "program": "dft", "known_error": "On oxides and halides with a U in our tests, it told rightly whether a magnet has a net moment or is an antiferromagnet in 158 of 184, missed measured ordered moments by 0.3 μB on average, and gave an order to 10 of 11 that really have none. Its competing phases and elements may have used one too. Put on one zero, their energies agreed within 0.13 meV per atom in nine of ten, but about one magnetic run in fifty ended in another state."}, "notes": ["The moments are spins alone, and a site's is that within a sphere whose radius is about 0.4 of its atom's shortest bond.", "A label such as Ni1 counts that element's sites, in the structure's order.", "In our tests on oxides of divalent Mn or Ni, the gap in r²SCAN with a U was mostly too narrow, by up to 1.8 eV."], "caution": "Some of these results are doubtful; see the notes after them.", "values": {"magnetic_order": "ferrimagnetic", "kind_of_order_is_decided_in_this_method": false, "net_moment_μB_per_formula_unit": 1.0, "magnetisation_T": 0.098, "site_moments_μB": {"Ni1": [1.71, -1.71], "Ni2": [1.74, -1.74], "O1": [0.05, 0.01, -0.05], "O2": [0.05, 0.02, -0.05], "O3": [0.05, 0.0], "O5": [0.06, 0.0], "O7": [0.04, -0.04]}, "list_of_orders": [{"order": "spins opposed in none of the Ni1–Ni2 pairs at 3.10 Å, none of the Ni2–Ni2 pairs at 3.25 Å and all of the Ni1–Ni2 pairs at 4.12 Å", "energy_meV_per_magnetic_atom": -1.4}, {"order": "spins opposed in all of the Ni1–Ni2 pairs at 3.10 Å, none of the Ni2–Ni2 pairs at 3.25 Å and none of the Ni1–Ni2 pairs at 4.12 Å", "energy_meV_per_magnetic_atom": -1.1}, {"order": "spins opposed in none of the Ni1–Ni2 pairs at 3.10 Å, all of the Ni2–Ni2 pairs at 3.25 Å and none of the Ni1–Ni2 pairs at 4.12 Å", "energy_meV_per_magnetic_atom": -0.8}, {"order": "the ground state's order (spins opposed in 3/4 of the Ni1–Ni2 pairs at 3.10 Å, none of the Ni2–Ni2 pairs at 3.25 Å and 1/4 of the Ni1–Ni2 pairs at 4.12 Å)", "energy_meV_per_magnetic_atom": -0.7}, {"order": "parallel spins", "energy_meV_per_magnetic_atom": 0}]}, "structure": {"cell": {"a": 6.947, "b": 8.281, "c": 8.991, "beta": 113.72}, "sites": [["Ni", "4e", 0.1937, 0.0589, 0.322], ["Ni", "4e", 0.2696, 0.0744, 0.8911], ["P", "4e", 0.0297, 0.7251, 0.9659], ["P", "4e", 0.4395, 0.7294, 0.2563], ["O", "4e", 0.0243, 0.0883, 0.6581], ["O", "4e", 0.0523, 0.6116, 0.396], ["O", "4e", 0.1217, 0.2357, 0.4495], ["O", "4e", 0.2499, 0.6666, 0.0956], ["O", "4e", 0.3784, 0.2383, 0.2981], ["O", "4e", 0.3824, 0.6122, 0.8073], ["O", "4e", 0.4766, 0.5942, 0.3802]], "relaxed_in": "r²SCAN+U (U = 2.4 eV on Ni)", "starting_structure": "a calculated one from the Materials Project"}, "ground_state": {"method": "r²SCAN+U", "program": "dft", "energy_above_hull_meV_per_atom": 0}, "notes_on_the_results": {"notes": ["By their coarse meshes of k-points, the list's energies can be several meV off.", "The magnetic order is undecided, since the lowest states are too close to rank with confidence. One of them has opposed spins and no net moment, and the values are for another. Spins are opposed in 3/4 of the Ni1–Ni2 pairs at 3.10 Å and in 1/4 at 3.21 Å.", "No state is clearly lower than this one, of those found from 54 collinear starts. The list's distances and energies, per Ni, are from rougher runs with fewer k-points, on the structure relaxed from parallel spins. With the full k-points, and relaxed only where that promised a gain, this state lies 0.7 meV per Ni below parallel spins. Relaxing this order promised next to no gain, so its structure is the one to which the parallel start relaxed. In the rougher runs, an opposed order at +0.4 meV per Ni has a gap in r²SCAN+U that is 0.28 eV wider than parallel spins'. The list leaves out further states, from −0.7 up."]}}